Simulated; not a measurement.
{"formula": "GaPoBr", "space_group": "Pnnm", "property": "orbital make-up of the electronic states", "method": {"name": "r²SCAN+rVV10, with Löwdin's projections of the states", "program": "our DFT code", "known_error": "In our tests on 61 crystals, our DFT code and VASP agreed within 0.05 eV on a centre and 1 point on a share nine times in ten, but another choice of orbitals often changes a share by 10 to 60% of itself, and typically moves a centre by 0.1 eV, or by 0.3 for an early metal's d and 0.7 for a metal's p."}, "notes": ["Our DFT code projects the states on free atoms' orbitals, made orthogonal by Löwdin's method, and our own script averages over energy, so counts and shares are approximate.", "A shell's centre is the mean energy of the middle 80% of its filled states, over all its element's atoms, and its marks are the means around their 10% and 90% points. Its count includes its share of the bonds, so a formally empty shell has one too.", "Energies are from the valence-band top, and states are counted down to −17 eV. A shell may have gaps between its marks, so its centre is a mean and needn't be a level. Weight in a distant band can pull a mark far out, and the centre too.", "The shares of the highest filled and the lowest empty state are means over any states that are degenerate with them. Those within 0.3 eV can differ, since a flatter band nearby can outweigh that state.", "The rest of the states lies in shells that aren't named, such as most elements' outer s, or in no orbital, as between the atoms.", "These states are calculated without spin–orbit coupling, which would split Br 4p and Po 6p.", "The remaining notes are on the crystal's structure and ground state.", "Nearly all the compounds of Po from which the hull is built are copies of like elements' compounds, so a missing competing phase is likelier than usual.", "Without spin–orbit coupling, the gap in r²SCAN+rVV10 of a compound of Pb, Bi or Po can be far wider than the real one, as it is in PbTe and Bi₂Te₃.", "With spin–orbit coupling a gap in r²SCAN+rVV10 is usually too narrow, so it needn't be nearer the real one than the gap without."], "structure": {"cell": {"a": 6.07, "b": 15.006, "c": 4.212}, "sites": [["Ga", "4g", 0.0115, 0.1914, 0], ["Po", "4g", 0.2388, 0.3475, 0], ["Br", "4g", 0.2664, 0.0721, 0]], "relaxed_in": "r²SCAN+rVV10", "starting_structure": "a guess, made by putting other elements into another crystal's structure, with its cell estimated from like compounds, by learned potentials and a fit to DFT's volumes"}, "values": {"filled_shells": {"Ga 4s": {"electrons_per_atom": 1.2, "centre_eV": -6.28, "lower_mark_eV": -11.8, "upper_mark_eV": -3.7}, "Ga 4p": {"electrons_per_atom": 1.8, "centre_eV": null, "lower_mark_eV": null, "upper_mark_eV": -1.1}, "Po 6p": {"electrons_per_atom": 3.9, "centre_eV": -2.19, "lower_mark_eV": -5.4, "upper_mark_eV": -0.7}, "Br 4p": {"electrons_per_atom": 5.4, "centre_eV": -2.37, "lower_mark_eV": -4.6, "upper_mark_eV": -1.0}}, "shares_within_0.3_eV_of_the_valence_band_top_percent": {"Po 6p": 66, "Br 4p": 23, "Ga 4p": 9, "the rest": 2}, "shares_within_0.3_eV_of_the_conduction_band_bottom_percent": {"Po 6p": 45, "Ga 4s": 35, "Ga 4p": 6, "Br 4p": 4, "the rest": 9}, "shares_of_the_highest_filled_state_percent": {"Po 6p": 73, "Br 4p": 17, "Ga 4p": 8, "the rest": 2}, "shares_of_the_lowest_empty_state_percent": {"Po 6p": 49, "Ga 4s": 38, "Ga 4p": 2, "Br 4p": 1, "the rest": 9}}, "ground_state": {"method": "r²SCAN+rVV10", "program": "our DFT code", "energy_above_hull_meV_per_atom": 0, "magnetic_order": "none"}, "notes_on_the_results": {"notes": ["Part of Ga 4p lies far down, among the s bands, which pull its lower mark down to −13.5 eV, and can pull its centre too, which comes out at −4.41 eV, so neither is given as a value."]}, "run_times": {"this_property": ["Our DFT code, r²SCAN+rVV10 single point with density of states (12 atoms, 72 k-points, 468-point k-mesh for the density of states): 87 s on 16 vCPUs (Intel Xeon)."]}}